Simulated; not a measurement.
{"formula": "LiSrBiCl6", "space_group": "P-31c", "property": "Bader charges", "method": {"name": "r²SCAN+rVV10, with Bader's analysis of the density", "program": "our DFT code", "known_error": "In our tests on over 100 crystals, our DFT code's and VASP's mean charges of an element differed by 0.01 e in the median, and by about 0.3 e at most, in perchlorates, where our DFT code's match a calculation with all the electrons."}, "notes": ["A Bader charge is not an oxidation state: in a salt it's usually smaller, and in an alloy it also counts how the atoms share the space.", "Our own script averages the atoms' charges, and gives any maximum of the density on a bond between two like atoms of a non-metal or metalloid to those atoms.", "The values leave out spin–orbit coupling.", "The remaining notes are on the crystal's structure and ground state.", "Without spin–orbit coupling, the gap in r²SCAN+rVV10 of a compound of Pb, Bi or Po can be far wider than the real one, as it is in PbTe and Bi₂Te₃.", "With spin–orbit coupling a gap in r²SCAN+rVV10 is usually too narrow, so it needn't be nearer the real one than the gap without."], "values": {"mean_charges_e": {"Li": 0.93, "Sr": 1.63, "Bi": 1.75, "Cl": -0.72}, "mean_basin_volumes_Å3": {"Li": 4.1, "Sr": 18.7, "Bi": 20.3, "Cl": 33.4}}, "structure": {"cell": {"a": 6.992, "c": 11.545}, "sites": [["Li", "2b", 0, 0, 0], ["Sr", "2c", "1/3", "2/3", 0.25], ["Bi", "2d", "2/3", "1/3", 0.25], ["Cl", "12i", 0.0177, 0.3345, 0.6193]], "relaxed_in": "r²SCAN+rVV10", "starting_structure": "a calculated one from the Alexandria database"}, "ground_state": {"method": "r²SCAN+rVV10", "program": "our DFT code", "energy_above_hull_meV_per_atom": 65, "magnetic_order": "none"}, "run_times": {"this_property": ["Our DFT code, r²SCAN+rVV10 single point with Bader charges (18 atoms, 81 k-points): 50 s on 4 vCPUs (Intel Xeon)."]}}